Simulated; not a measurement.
{"formula": "In2AsP", "space_group": "I-42d", "property": "second-order optical susceptibility", "method": {"name": "r²SCAN perturbation theory to third order, for the electrons at low frequency with the ions held, on the structure from r²SCAN+rVV10", "program": "The DFT code, with our own scripts for the figures over directions", "known_error": "The error of these figures isn't known, since our tests against measurement counted no such run."}, "notes": ["The response has local fields but no excitons, and keeps r²SCAN's own gap, which is about 0.6 eV on its k-mesh, though a mesh can miss the band edges.", "A direction in square brackets is a lattice vector's."], "caution": "Some of these results are doubtful; see the notes after them.", "structure": {"cell": {"a": 5.984, "c": 11.958}, "sites": [["In", "8d", 0.2606, 0.25, 0.125], ["As", "4a", 0, 0, 0], ["P", "4b", 0, 0, 0.5]], "relaxed_in": "r²SCAN+rVV10", "starting_structure": "a calculated one from the Alexandria database"}, "values": {"powder_d_pm_per_V": null, "largest_d_with_pump_and_harmonic_polarised_alike_pm_per_V": null}, "ground_state": {"method": "r²SCAN+rVV10", "program": "dft", "energy_above_hull_meV_per_atom": 2, "magnetic_order": "none"}, "notes_on_the_results": {"notes": ["This run failed a check, so its figures are only in these notes, as calculated, and aren't given as values. In r²SCAN+rVV10 the least direct gap is only 0.59 eV, which is too small for us to rely on a response of third order.", "d = χ⁽²⁾/2 in pm/V, with x, y and z along a, b and c: d₁₄ = −130, and symmetry gives the rest.", "Kurtz and Perry's root mean square over orientations, as for a powder, is 110 pm/V. With the pump and its harmonic polarised alike, d reaches 151 pm/V, along [221].", "The electrons' refractive index at low frequency is 3.318 for light polarised across c and 3.322 along it. Miller's ratio, the powder's d over the cube of the mean susceptibility of 10.0, is 0.110 pm/V. The run bounds its own numerical error at 0.17 pm/V in an entry of d.", "The remaining notes are on the crystal's structure and ground state.", "At its size, the gap in r²SCAN+rVV10 is typically 20 to 40% too narrow, by our tests, and can be under half the real one."]}, "run_times": {"this_property": ["r²SCAN DFPT Raman tensors and χ⁽²⁾ with their ground state (8 atoms, 4×4×4 k-mesh, 9×9×9 k-mesh for the density and further k-points of its own for the field's response): 9.1 min on 16 vCPUs (AMD EPYC)."]}}